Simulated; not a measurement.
{"formula": "Sc5Bi4Te", "space_group": "I4/m", "property": "plasma frequency and Fermi velocity", "method": {"name": "r²SCAN+rVV10", "program": "The DFT code and BoltzTraP2 26.3.1", "known_error": "In our tests on 28 metals, its plasma frequencies missed the measured ones by 13% in the median and were mostly too high, most of all in the magnets Fe and FeSn, at 1.7 and 2.6 times the measured."}, "notes": ["BoltzTraP2 interpolated the bands from 791 irreducible k-points. The sums over the Fermi surface are at 300 K, without spin–orbit coupling. The plasma frequency is Drude's, unscreened. All electrons are taken to have one mean free path λ, which isn't calculated. Correlations that make electrons heavier are left out."], "structure": {"cell": {"a": 9.421, "c": 5.958}, "sites": [["Sc", "2a", 0, 0, 0], ["Sc", "8h", 0.1986, 0.3992, 0], ["Bi", "8h", 0.1, 0.7006, 0], ["Te", "2b", 0, 0, 0.5]], "relaxed_in": "r²SCAN+rVV10", "starting_structure": "a calculated one from the Alexandria database"}, "values": {"plasma_frequency_eV": 3.02, "rms_fermi_velocity_1e5_m_per_s": 5.67, "resistivity_times_mean_free_path_1e-16_ohm_m2": 31.1, "lowest_plasma_frequency_eV": 3.0, "highest_plasma_frequency_eV": 3.04, "resistivity_times_mean_free_path_along_best_axis_1e-16_ohm_m2": 30.0, "resistivity_times_mean_free_path_along_worst_axis_1e-16_ohm_m2": 31.7}, "ground_state": {"method": "r²SCAN+rVV10", "program": "dft", "energy_above_hull_meV_per_atom": 8, "magnetic_order": "none"}, "notes_on_the_results": {"notes": ["The plasma frequency is 3.00 eV in the ab plane and 3.04 along c, with a root mean square of 3.02.", "The resistivity times λ is 31.7 × 10⁻¹⁶ Ω m² in the ab plane and 30.0 along c, with a harmonic mean of 31.1."]}, "run_times": {"this_property": ["r²SCAN+rVV10 single point with band energies, 7 runs (10 atoms, 180 k-points): from 8 s (bands at 50 k-points) to 30 s (bands at 791 k-points) on 16 vCPUs (AMD EPYC), summing to 2.0 min.", "BoltzTraP2, band interpolation and Boltzmann transport, 4 runs (10 atoms, 8 bands): from 4 s (50 irreducible k-points) to 8 s (791 irreducible k-points) on 4 vCPUs (Intel Xeon), summing to 23 s.", "Together these used 34 vCPU-minutes."]}}